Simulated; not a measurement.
{"formula": "AgGaS2", "space_group": "I-42d", "property": "lattice thermal conductivity", "of": {"temperature_K": 300}, "method": {"name": "the phonons' Boltzmann equation with three-phonon, four-phonon and isotope scattering, and wave-like tunnelling between branches, on forces from r²SCAN", "program": "The DFT code, phono3py 4.13 and FourPhonon 1.3, with our own scripts for the force constants", "known_error": "In our test of r²SCAN near 300 K on 44 crystals that are bonded in three dimensions, it lay typically 13% above single crystals' measured values and 50% above polycrystals', and one in ten was off by a factor of 2."}, "notes": ["The conductivity is a mean over directions, for the perfect lattice as it is at 0 K, whether or not that survives to this temperature.", "The force constants were fitted to the forces in 140 randomly displaced supercells, with Born charges found by perturbation theory with r²SCAN.", "The strongest bonds set the cubic forces' share, which says little of a loosely held atom.", "The carriers' medians are weighted by the heat that each mode carries, and that of the free path needn't be the product of the other two. These medians follow whichever modes still carry the heat, so more scattering can raise them.", "Branches are counted from the lowest at each wavevector.", "The phonons' mesh has 1,210 wavevectors, and a listed mode's share of the heat is that of all its equivalent wavevectors together. The modes nearest Γ also stand for the longer waves that the mesh misses, so their shares, and those of the lowest frequencies, depend on the mesh. The four-phonon rates are sampled at random, so the lifetime and share of a mode that is scattered mostly that way can be far off.", "Tunnelling between branches is in the conductivity, and is left out of the shares of the heat and of the medians. Tunnelling isn't calculated again for any figure in grains, with one isotope or without four-phonon scattering.", "The grains' walls are taken to scatter every phonon.", "Wavevectors q are in the reciprocal axes of the conventional cell.", "The remaining notes are on the crystal's structure and ground state.", "r²SCAN puts Cu's and Ag's filled d levels too high, so such a compound's gap is typically 0.6 to 1.1 eV too narrow, and can close."], "structure": {"cell": {"a": 5.756, "c": 10.392}, "sites": [["Ag", "4a", 0, 0, 0], ["Ga", "4b", 0, 0, 0.5], ["S", "8d", 0.2893, 0.25, 0.125]], "relaxed_in": "r²SCAN", "starting_structure": "a calculated one from the Materials Project"}, "values": {"conductivity_W_per_m_K": 1.1, "conductivity_by_axis_W_per_m_K": {"a": 1.1, "b": 1.1, "c": 0.98}, "isotopically_pure_conductivity_W_per_m_K": 1.1, "conductivity_in_100_nm_grains_W_per_m_K": 0.81, "lattice_thermal_diffusivity_mm2_per_s": 0.6, "isochoric_heat_capacity_MJ_per_m3_K": 1.75, "heat_carriers": {"median_free_path_nm": 14, "median_speed_km_per_s": 1.6, "median_lifetime_ps": 8.4, "percent_of_heat_capacity_that_carries_half_the_heat": 0.79}, "frequency_below_which_heat_is_carried_cm-1": {"50%": 32, "90%": 117}, "percent_of_heat_by_frequency_cm-1": {"0 to 20": 24, "20 to 40": 36, "40 to 60": 16, "60 to 80": 5, "80 to 100": 2, "100 to 120": 7, "120 to 140": 2, "140 to 160": 1, "160 to 180": 1, "over 180": 5}, "percent_of_heat_by_branch": {"1": 23, "2": 29, "3": 13, "4": 4, "5": 7, "6": 4, "7 to 24": 19}, "modes_that_carry_the_most_heat": [{"branch": 2, "at": "q = (1/11, 0, 0)", "equivalent_wavevectors": 4, "frequency_cm-1": 13, "speed_km_per_s": 2.3, "lifetime_ps": 140, "percent_of_heat": 11.2}, {"branch": 3, "at": "q = (1/11, 0, 0)", "equivalent_wavevectors": 4, "frequency_cm-1": 23, "speed_km_per_s": 4.3, "lifetime_ps": 16, "percent_of_heat": 4.0}, {"branch": 3, "at": "q = (0, 0, 1/5)", "equivalent_wavevectors": 2, "frequency_cm-1": 26, "speed_km_per_s": 3.7, "lifetime_ps": 31, "percent_of_heat": 3.9}, {"branch": 1, "at": "q = (1/11, 0, 1/5)", "equivalent_wavevectors": 8, "frequency_cm-1": 14, "speed_km_per_s": 1.6, "lifetime_ps": 53, "percent_of_heat": 3.9}, {"branch": 2, "at": "q = (2/11, 0, 0)", "equivalent_wavevectors": 4, "frequency_cm-1": 24, "speed_km_per_s": 2.1, "lifetime_ps": 55, "percent_of_heat": 2.7}, {"branch": 1, "at": "q = (1/11, 1/11, 1/5)", "equivalent_wavevectors": 8, "frequency_cm-1": 17, "speed_km_per_s": 1.6, "lifetime_ps": 38, "percent_of_heat": 2.4}, {"branch": 1, "at": "q = (1/11, 0, 0)", "equivalent_wavevectors": 4, "frequency_cm-1": 11, "speed_km_per_s": 2.1, "lifetime_ps": 35, "percent_of_heat": 2.2}, {"branch": 2, "at": "q = (2/11, 1/11, 1/5)", "equivalent_wavevectors": 16, "frequency_cm-1": 27, "speed_km_per_s": 2.0, "lifetime_ps": 13, "percent_of_heat": 2.1}], "heat_capacity_weighted_anharmonic_linewidth_percent_of_frequency": 3.5, "cubic_forces_at_classical_thermal_displacements_percent_of_harmonic": 21, "four_phonon_percent_of_heat_carrying_phonons_scattering": 32, "tunnelling_percent_of_conductivity": 11}, "measured": ["The measured thermal conductivity of the lattice is 1.4 W/(m K), along c (quoted by Kurus et al., 2021).", "The measured thermal conductivity of the lattice is 1.5 W/(m K), in the basal plane (quoted by Kurus et al., 2021).", "Defects scatter too, so a real sample's value tends to lie below a perfect crystal's.", "Measured: thermal conductivity 0.015 W/(cm K), or 1.5 W/(m K) (chalcopyrite).", "Measured: thermal conductivity 1.5 W/(m K) (in the basal plane, 293 K).", "Measured: thermal conductivity 1.4 W/(m K) (along c, 293 K).", "Measured: thermal conductivity 1.4 W/(m K) (chalcopyrite).", "Measured: thermal conductivity 1.4 W/(m K) (along c, 300 K)."], "ground_state": {"method": "r²SCAN", "program": "dft", "energy_above_hull_meV_per_atom": 0, "magnetic_order": "none"}, "notes_on_the_results": {"notes": ["The conductivity would be 53% higher without four-phonon scattering, and unchanged in the relaxation-time approximation.", "Our own correction for the longest sound waves, which phono3py's mesh samples poorly, gives 12% of the conductivity.", "A separate calculation of its harmonic spectrum, by frozen waves, found no imaginary mode at its own wavevectors.", "The remaining notes are on the crystal's structure and ground state.", "The crystal's relaxation began in space group Cc with 8 atoms in the primitive cell, and ended within 0.03 Å of the higher symmetry of space group I-42d."]}, "run_times": {"this_property": ["Drawing of randomly displaced supercells: 2 s on 4 vCPUs (AMD EPYC).", "r²SCAN single point, 62 runs: from 7 s (40 atoms, 9 k-points) to 12 s (40 atoms, 12 k-points) on 16 vCPUs (AMD EPYC), summing to 9.6 min.", "r²SCAN single point, 82 runs: from 14 s (24 atoms, 12 k-points) to 30 s (32 atoms, 12 k-points) on 4 vCPUs, summing to 29 min.", "r²SCAN DFPT permittivity and Born charges with their ground state (8 atoms, 100 k-points, 100-point k-mesh for the density and further k-points of its own for the field's response): 32 s on 16 vCPUs (AMD EPYC).", "phono3py and FourPhonon, phonon Boltzmann transport with three-phonon scattering and randomly sampled four-phonon processes, after a fit of force constants to given forces (8 atoms, 1,210 three-phonon q-points): 2.8 min on 16 vCPUs (AMD EPYC).", "Together these used 5.4 vCPU-hours."]}}